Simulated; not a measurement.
{"material": "amorphous Si₇₄Al₁₈Zr₈ oxynitride with 74% N", "family": "silicate glasses and oxynitrides", "design": {"base": "Si", "second": "Zr", "second_percent": 8, "third": "Al", "third_percent": 18, "fourth": null, "fourth_percent": 0, "nitrogen": 74}, "nominal_atomic_percent": {"Al": 7.52, "N": 43.09, "O": 15.14, "Si": 30.91, "Zr": 3.34}, "method": "One cell of this glass, which learned potentials quenched from the melt and DFT then relaxed. One cell's values scatter about the glass's. Springs kept the hot anions from pairing. So fast a quench leaves more disorder than a real glass has, and the composition may really crystallise or unmix. VASP then calculated the cells in r²SCAN+rVV10 at one k-point, without spin. A cell counts as relaxed if no force is over 0.15 eV/Å. A learned potential proposes how the ions follow a strain or a field, and directions in which it slides are pinned. That can leave one cell's modulus a fifth too high. The moduli are Voigt's averages, an upper bound. Neighbours are counted within 1.32 times the cation's usual distance to its three nearest anions, and their means are over the cations. The mean bond length averages each kind of bond's median. The formation energy is from the elements' crystals and molecules, whose runs had their own cutoff and k-meshes, with no correction. The electrons' responses are plain r²SCAN's. The spectrum is of independent electrons on a finer mesh, with the empty bands raised by HSE06's shift. Tauc's line is fitted where α is 30,000 to 200,000 per cm, and no gap is given where it ends well below the cells' lowest transitions. The index is at 633 nm, from ε∞ in a finite field, with that spectrum's dispersion.", "check_against_measurements": {"summary": "Against measurements on dense films and bulk glasses of oxides and oxynitrides, this method's mean error, and its root-mean-square error in a change, were: density 1% low and 5% (45 cases); Young's modulus 18% low and 21% (29 cases); index 1% high and 3% (34 cases); dielectric constant κ 3% low and 37% (76 cases); Tauc gap 13% low and 23% (31 cases, and 1 with no value). Over amorphous materials of all sorts, they were 1% high and 2% for 50 bond lengths, and 1% high and 13% for 53 coordination numbers. No formation energy or thermal conductivity was compared.", "properties": {"density": {"bar": "met", "least_change_taken_as_resolved": "12%"}, "Young's modulus": {"bar": "missed, with an error in a change of 21% (23% among films), against a bar of 11% and 64% for predicting no change", "least_change_taken_as_resolved": "26%"}, "refractive index": {"bar": "missed, with an error in a change of 4.1% among films, against a bar of 3.5% and 19% for predicting no change", "least_change_taken_as_resolved": "7%"}, "dielectric constant κ": {"bar": "missed, with an error in a change of 37% (45% among films), against a bar of 15% and 90% for predicting no change", "least_change_taken_as_resolved": "45%"}, "Tauc gap": {"bar": "missed, with an error in a change of 23%, against a bar of 9% and 39% for predicting no change", "least_change_taken_as_resolved": "26%"}, "mean bond length": {"bar": "missed, with an error in a change of 2.7% among films, against a bar of 2% and 22% for predicting no change", "least_change_taken_as_resolved": "4%"}, "mean coordination number": {"bar": "missed, with an error in a change of 13% (15% among films), against a bar of 10% and 69% for predicting no change", "least_change_taken_as_resolved": "17%"}}}, "atoms_in_the_cell": {"Al": 8, "N": 44, "O": 16, "Si": 32, "Zr": 3}, "density_g_per_cm3": 3.229, "youngs_modulus_gpa": 193.264, "mean_coordination": 4.163, "mean_bond_length_angstrom": 1.796, "formation_energy_ev_per_atom": -1.597, "bulk_modulus_gpa": 132.439, "shear_modulus_gpa": 76.888, "failures": [], "structure_from_the_learned_potential": {"cubic_cell_side_angstrom": 10.523, "positions_angstrom": {"Al": [[5.293, 9.907, 0.84], [8.553, 3.351, 3.964], [7.147, 9.062, 9.297], [2.005, 2.996, 1.535], [2.07, 5.529, 6.751], [7.559, 1.444, 0.572], [1.179, 2.453, 4.404], [0.132, 0.878, 2.367]], "N": [[1.837, 1.524, 2.864], [9.87, 0.439, 7.568], [6.911, 2.802, 4.066], [2.214, 4.711, 0.77], [0.247, 5.782, 6.691], [5.024, 2.258, 5.479], [3.171, 9.893, 1.399], [2.602, 8.469, 9.788], [0.698, 8.565, 7.909], [3.504, 7.991, 3.353], [0.326, 2.322, 0.845], [7.302, 0.193, 4.811], [6.557, 9.433, 7.381], [1.624, 4.231, 3.844], [10.341, 4.967, 1.91], [5.69, 8.519, 5.17], [4.408, 2.08, 2.674], [3.64, 10.426, 4.391], [6.789, 6.166, 1.985], [1.472, 7.417, 1.595], [4.136, 6.591, 1.215], [1.347, 2.216, 8.568], [2.766, 6.348, 5.251], [4.225, 2.253, 8.116], [3.015, 4.004, 6.149], [4.611, 4.681, 3.692], [8.923, 8.515, 9.206], [3.701, 9.566, 7.055], [7.311, 1.99, 7.065], [9.909, 2.408, 3.238], [1.635, 1.139, 5.83], [0.433, 7.054, 3.858], [5.173, 9.52, 9.5], [9.269, 7.623, 1.366], [5.728, 1.296, 0.369], [3.172, 2.326, 0.254], [9.38, 4.801, 4.59], [0.449, 10.498, 10.102], [5.084, 4.223, 1.011], [1.54, 8.878, 5.298], [0.483, 6.585, 9.92], [5.632, 4.447, 7.146], [7.711, 0.475, 9.443], [5.573, 9.876, 2.67]], "O": [[6.835, 8.649, 0.623], [6.328, 6.111, 9.293], [4.904, 7.122, 7.446], [2.48, 6.514, 8.072], [9.367, 2.367, 9.163], [8.04, 0.545, 2.021], [8.248, 3.13, 1.112], [0.136, 9.675, 2.618], [8.563, 8.399, 5.804], [8.391, 4.473, 7.147], [7.78, 8.65, 3.158], [6.933, 3.351, 9.231], [2.921, 0.287, 9.297], [10.407, 2.95, 6.272], [8.658, 5.824, 10.102], [4.021, 5.086, 9.191]], "Si": [[1.516, 7.446, 8.886], [0.622, 1.646, 7.06], [0.233, 1.739, 9.79], [5.2, 3.024, 3.908], [10.176, 9.599, 8.705], [3.659, 9.37, 8.753], [3.324, 0.682, 2.9], [5.198, 5.583, 2.257], [1.002, 5.863, 0.877], [3.756, 5.174, 0.259], [5.19, 5.735, 8.233], [2.153, 7.608, 4.377], [9.45, 7.22, 10.196], [7.594, 7.706, 1.816], [6.685, 1.695, 5.394], [4.681, 9.123, 3.921], [2.945, 2.01, 9.135], [0.065, 8.076, 2.39], [3.096, 4.841, 4.607], [5.118, 8.572, 6.769], [4.387, 3.251, 6.739], [9.799, 3.339, 1.704], [7.206, 9.252, 5.764], [0.213, 5.287, 3.62], [4.683, 2.48, 1.02], [2.068, 9.952, 0.005], [7.206, 10.194, 3.118], [7.075, 3.69, 7.643], [8.533, 1.296, 8.202], [3.101, 7.905, 1.712], [2.54, 10.185, 5.703], [9.752, 4.557, 6.253]], "Zr": [[10.412, 7.777, 6.105], [7.127, 4.871, 0.15], [5.759, 0.893, 8.649]]}}, "structure_relaxed_by_dft": {"cubic_cell_side_angstrom": 10.514, "positions_angstrom": {"Al": [[5.307, 9.891, 0.84], [8.552, 3.338, 3.985], [7.136, 9.055, 9.284], [1.994, 3.006, 1.541], [2.07, 5.523, 6.747], [7.557, 1.438, 0.57], [1.16, 2.443, 4.385], [0.12, 0.878, 2.363]], "N": [[1.829, 1.514, 2.851], [9.865, 0.447, 7.564], [6.912, 2.785, 4.045], [2.208, 4.717, 0.766], [0.249, 5.771, 6.703], [5.023, 2.255, 5.474], [3.163, 9.881, 1.41], [2.598, 8.475, 9.782], [0.706, 8.569, 7.89], [3.504, 7.983, 3.356], [0.316, 2.317, 0.844], [7.316, 0.192, 4.808], [6.561, 9.423, 7.373], [1.627, 4.22, 3.818], [10.323, 4.962, 1.906], [5.691, 8.518, 5.163], [4.397, 2.08, 2.677], [3.637, 10.413, 4.385], [6.796, 6.158, 1.993], [1.465, 7.422, 1.591], [4.135, 6.594, 1.215], [1.341, 2.217, 8.554], [2.748, 6.337, 5.237], [4.221, 2.243, 8.105], [3.009, 4.003, 6.15], [4.613, 4.68, 3.697], [8.909, 8.501, 9.183], [3.699, 9.555, 7.051], [7.297, 1.98, 7.066], [9.901, 2.412, 3.236], [1.632, 1.144, 5.821], [0.431, 7.049, 3.853], [5.178, 9.517, 9.495], [9.265, 7.61, 1.357], [5.72, 1.296, 0.381], [3.159, 2.331, 0.256], [9.369, 4.801, 4.598], [0.453, 10.49, 10.085], [5.072, 4.226, 1.015], [1.538, 8.874, 5.294], [0.485, 6.588, 9.9], [5.626, 4.438, 7.141], [7.708, 0.47, 9.439], [5.58, 9.871, 2.669]], "O": [[6.835, 8.64, 0.626], [6.34, 6.098, 9.278], [4.907, 7.122, 7.444], [2.488, 6.524, 8.05], [9.351, 2.376, 9.159], [8.05, 0.54, 2.014], [8.228, 3.124, 1.108], [0.116, 9.673, 2.623], [8.569, 8.391, 5.795], [8.385, 4.454, 7.162], [7.787, 8.638, 3.161], [6.905, 3.325, 9.231], [2.936, 0.297, 9.301], [10.383, 2.944, 6.253], [8.657, 5.805, 10.094], [4.021, 5.086, 9.181]], "Si": [[1.522, 7.453, 8.869], [0.618, 1.647, 7.05], [0.229, 1.737, 9.779], [5.199, 3.023, 3.905], [10.164, 9.587, 8.691], [3.663, 9.363, 8.748], [3.313, 0.676, 2.896], [5.198, 5.587, 2.261], [0.99, 5.865, 0.869], [3.751, 5.176, 0.258], [5.194, 5.73, 8.218], [2.147, 7.605, 4.373], [9.44, 7.212, 10.173], [7.594, 7.694, 1.816], [6.679, 1.687, 5.391], [4.683, 9.115, 3.914], [2.936, 2.022, 9.128], [0.055, 8.071, 2.388], [3.09, 4.832, 4.6], [5.124, 8.569, 6.762], [4.377, 3.243, 6.731], [9.78, 3.335, 1.698], [7.208, 9.243, 5.759], [0.209, 5.28, 3.618], [4.67, 2.48, 1.023], [2.065, 9.949, 0.014], [7.214, 10.183, 3.117], [7.06, 3.678, 7.643], [8.527, 1.295, 8.202], [3.093, 7.905, 1.714], [2.541, 10.181, 5.694], [9.739, 4.556, 6.26]], "Zr": [[10.408, 7.759, 6.1], [7.128, 4.854, 0.15], [5.748, 0.91, 8.671]]}}, "run_times": ["melt and quench on the learned potential PET-MAD-S 1.6 (with VASP's single points, to correct its pressure), 6 runs (98 to 103 atoms): 4,735 to 6,221 s each on 4 vCPUs (AMD EPYC).", "r²SCAN+rVV10 relaxation in VASP, 6 runs (98 to 103 atoms): 179 to 377 s each on 16 vCPUs (AMD EPYC, Intel Xeon).", "r²SCAN response to a field in VASP, 4 runs (98 to 103 atoms): 881 to 1,538 s each on 16 vCPUs (AMD EPYC).", "r²SCAN+rVV10 force constants in VASP, 4 runs (98 to 103 atoms): 222 to 650 s each on 16 vCPUs (AMD EPYC, Intel Xeon).", "r²SCAN+rVV10 elastic constants in VASP, 6 runs (98 to 103 atoms): 608 to 853 s each on 16 vCPUs (AMD EPYC, Intel Xeon).", "HSE06 levels in VASP, 4 runs (98 to 103 atoms): 86 to 134 s each on 16 vCPUs (AMD EPYC, Intel Xeon).", "r²SCAN optical spectrum in VASP, 4 runs (98 to 103 atoms): 488 to 581 s each on 16 vCPUs (AMD EPYC, Intel Xeon)."]}